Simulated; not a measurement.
{"formula": "Ba4Sb2O", "space_group": "I4/mmm", "property": "infrared spectrum", "method": {"name": "r²SCAN+rVV10, from the harmonic vibrations at Γ and the Born charges, with the response to a field in r²SCAN", "program": "dft", "known_error": "In our tests of r²SCAN on 200 measured infrared and Raman lines of 41 crystals, half of the frequencies were within 1.6% and nine in ten within 7%, soft ones worst, but no intensity was compared with a measurement."}, "notes": ["By symmetry, the optical modes are 2A1g + 2Eg, seen in Raman spectra alone; 3A2u + 4Eu, seen in infrared spectra alone; and B2u, seen in neither.", "The lines are at their harmonic, transverse frequencies, and a negative one is imaginary. Stability away from Γ wasn't calculated. Intensities are areas, averaged over directions and for a mole of the formula as it's written. A relative one has the largest as 100, and is null where symmetry forbids the line. Brackets give the direction of the field that is absorbed. Only the main shares of the kinetic energy are given. A line with no motion named may still stretch bonds.", "The values leave out spin–orbit coupling.", "The remaining notes are on the crystal's structure and ground state.", "Without spin–orbit coupling, a narrow gap in r²SCAN+rVV10 of a compound of Sb, Te, Hg or Tl can be too wide as well as too narrow.", "With spin–orbit coupling a gap in r²SCAN+rVV10 is usually too narrow, so it needn't be nearer the real one than the gap without."], "caution": "Some of these results are doubtful; see the notes after them.", "values": {"infrared_active_lines": 7, "strongest_line_cm-1": null, "as_calculated_for_the_unstable_structure": {"strongest_line_cm-1": 215, "its_intensity_km_per_mol": 1456, "total_intensity_km_per_mol": 3071, "highest_polar_longitudinal_frequency_cm-1": 260, "lines": [{"frequency_cm-1": -81, "symmetry": "A2u (∥ c)", "relative_intensity": 31, "raman_active": false, "kinetic_energy": "O 64%, Ba 34%", "motion": "stretches Ba–O"}, {"frequency_cm-1": 54, "symmetry": "Eu (⊥ c)", "relative_intensity": 3, "raman_active": false, "kinetic_energy": "Ba 96%"}, {"frequency_cm-1": 56, "symmetry": "B2u", "relative_intensity": null, "raman_active": false, "kinetic_energy": "Ba 100%"}, {"frequency_cm-1": 57, "symmetry": "Eg", "relative_intensity": null, "raman_active": true, "kinetic_energy": "Ba 68%, Sb 32%"}, {"frequency_cm-1": 77, "symmetry": "Eu (⊥ c)", "relative_intensity": 42, "raman_active": false, "kinetic_energy": "Sb 64%, Ba 35%"}, {"frequency_cm-1": 81, "symmetry": "Eg", "relative_intensity": null, "raman_active": true, "kinetic_energy": "Sb 68%, Ba 32%"}, {"frequency_cm-1": 86, "symmetry": "A1g", "relative_intensity": null, "raman_active": true, "kinetic_energy": "Ba 98%"}, {"frequency_cm-1": 105, "symmetry": "A2u (∥ c)", "relative_intensity": 18, "raman_active": false, "kinetic_energy": "Sb 65%, Ba 35%"}, {"frequency_cm-1": 107, "symmetry": "Eu (⊥ c)", "relative_intensity": 13, "raman_active": false, "kinetic_energy": "Ba 93%"}, {"frequency_cm-1": 112, "symmetry": "A1g", "relative_intensity": null, "raman_active": true, "kinetic_energy": "Sb 98%"}, {"frequency_cm-1": 146, "symmetry": "A2u (∥ c)", "relative_intensity": 4, "raman_active": false, "kinetic_energy": "Ba 63%, O 33%"}, {"frequency_cm-1": 215, "symmetry": "Eu (⊥ c)", "relative_intensity": 100, "raman_active": false, "kinetic_energy": "O 92%", "motion": "stretches Ba–O"}]}}, "structure": {"cell": {"a": 5.247, "c": 18.236}, "sites": [["Ba", "4c", 0, 0.5, 0], ["Ba", "4e", 0, 0, 0.1704], ["Sb", "4e", 0, 0, 0.3623], ["O", "2a", 0, 0, 0]], "relaxed_in": "r²SCAN+rVV10", "starting_structure": "a calculated one from the Materials Project"}, "ground_state": {"method": "r²SCAN+rVV10", "program": "dft", "energy_above_hull_meV_per_atom": 0, "magnetic_order": "none"}, "notes_on_the_results": {"notes": ["No line or strength counts as a value, since the structure is unstable.", "The Born charges, as means over directions and each element's atoms, are 2.59 for Ba, −3.59 for Sb and −3.18 for O.", "An imaginary frequency means that in r²SCAN+rVV10 the crystal would distort along that vibration. Moving the atoms along the vibration at 81i cm⁻¹ would lower the space group to I4mm."]}, "run_times": {"this_property": ["r²SCAN+rVV10 finite-difference Γ-point phonons with their ground state (7 atoms, 100 k-points): 9.3 min on 4 vCPUs (Intel Xeon 6975P-C).", "r²SCAN DFPT permittivity and Born charges with their ground state (7 atoms, 100 k-points, 240-point k-mesh for the field's response in a reduced basis): 22 min on 4 vCPUs (Intel Xeon Platinum 8488C).", "Together these used 2.1 vCPU-hours."]}}